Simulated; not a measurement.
{"formula": "CrSiF6·4H2O", "space_group": "P2_1/c", "property": "band gap and magnetic moments under pressure", "method": {"name": "r²SCAN+U+rVV10 (U = 1 eV on Cr), from cells of slightly less and more volume with the shape and atoms relaxed, at 0 K", "program": "dft", "known_error": "In our tests of r²SCAN on nine mostly stiff crystals without moments, the gap's dE/d ln V was on average 1.0 eV from the measured one and its dE/dP 7 meV per GPa, though a soft crystal's error per GPa can be many times that, and those tests say nothing of a magnet's slopes."}, "notes": ["Its molecules, chains or layers are only weakly bound to one another, so the modulus, and any slope per GPa, is rough.", "The remaining notes are on the crystal's structure and ground state.", "In our tests on five chlorides and bromides, the gap in r²SCAN with a U was up to 1.5 eV too narrow. We have tested no fluoride, whose gap may be several eV too narrow.", "r²SCAN+U+rVV10 can choose the wrong magnetic order, or give one to a crystal that really has none."], "caution": "Some of these results are doubtful; see the notes after them.", "structure": {"cell": {"a": 5.179, "b": 9.613, "c": 7.346, "beta": 105.05}, "sites": [["Cr", "2a", 0, 0, 0], ["H", "4e", 0.2173, 0.15, 0.778], ["H", "4e", 0.2132, 0.241, 0.9524], ["H", "4e", 0.25, 0.7275, 0.4436], ["H", "4e", 0.2542, 0.6273, 0.2773], ["Si", "2d", 0.5, 0, 0.5], ["O", "4e", 0.1156, 0.168, 0.8706], ["O", "4e", 0.2561, 0.6295, 0.4105], ["F", "4e", 0.2509, 0.6038, 0.0361], ["F", "4e", 0.301, 0.056, 0.2958], ["F", "4e", 0.3916, 0.1343, 0.6138]], "relaxed_in": "r²SCAN+U+rVV10 (U = 1 eV on Cr)", "starting_structure": "a calculated one from the Materials Project"}, "values": {"gap_slope_with_pressure_meV_per_GPa": -23.3, "gap_slope_with_log_volume_eV": 0.6, "least_direct_gap_slope_with_log_volume_eV": 0.56, "log_moment_slope_with_log_volume": 0.0, "hydrostatic_bulk_modulus_GPa": 25.8}, "ground_state": {"method": "r²SCAN+U+rVV10", "program": "dft", "energy_above_hull_meV_per_atom": 9, "band_gap_eV": 2.68, "magnetic_order": "ferromagnetic", "kind_of_order_is_decided_in_this_method": false}, "notes_on_the_results": {"notes": ["With 2% less and more volume (steps of 0.02 in ln V), and the shape and atoms relaxed, in the same magnetic order, the pressure changes by +0.55 and −0.49 GPa, which is a bulk modulus of 25.8 GPa. Each 1% of volume changes a by 0.65%, b by 0.18% and c by 0.10%, and the angles too.", "The r²SCAN+U+rVV10 gap changes by −12 meV when squeezed and by +12 meV when stretched, so dE/d ln V is 0.60 eV and dE/dP is −23.3 meV per GPa.", "The least direct gap changes by −11 meV when squeezed and by +12 meV when stretched, so its dE/d ln V is 0.56 eV and its dE/dP is −21.8 meV per GPa.", "The integral of the spin density's size, which is 0.21 μB per atom, changes by +0.01% when squeezed and by −0.01% when stretched, so d ln m/d ln V is 0.00. The net moment doesn't change.", "A slope of under 1 eV in the volume is within the method's error, so even its sign is unsure.", "The remaining notes are on the crystal's structure and ground state.", "The magnetic order is undecided, since the lowest states are too close to rank with confidence."]}, "run_times": {"this_property": ["r²SCAN+U+rVV10 relaxation in a fixed cell, 7 runs (40 atoms, 120 k-points, spin-polarised): from 30 s (1 step) to 78 s (5 steps) on 16 vCPUs (AMD EPYC), summing to 6.5 min.", "r²SCAN+U+rVV10 single point with band energies, 3 runs (40 atoms, 120 k-points, bands at 38 k-points, spin-polarised): 30 to 33 s each on 16 vCPUs (AMD EPYC), summing to 94 s.", "Together these used 2.2 vCPU-hours."]}}